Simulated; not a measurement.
{"formula": "GaAsO4", "space_group": "I-4", "property": "spin–orbit splittings at the band edges", "method": {"name": "r²SCAN with spin–orbit coupling", "program": "dft", "known_error": "In our tests on 11 semiconductors with no atom heavier than tellurium, r²SCAN's split-off energies were typically 5% under the measured ones (in Carrier and Wei, arXiv:cond-mat/0403409), while its gaps are usually too narrow, and its spin splittings have had only one test against measurement (Sakano et al., arXiv:1205.3005)."}, "notes": ["The bands, and so the gap, were made self-consistent with spin–orbit coupling, with no atom moved.", "Coordinates of k are in the reciprocal axes of the conventional cell.", "The remaining notes are on the crystal's structure and ground state.", "The gap in r²SCAN is typically 20 to 30% too narrow, by our tests."], "caution": "The crystal's structure or ground state is in some doubt; see the notes after the results.", "values": {"r²SCAN_gap_without_the_coupling_eV": 4.44, "r²SCAN_gap_with_the_coupling_eV": 4.44, "valence_top_at": "zone-boundary point k = (0.5, 0, 0.5)", "conduction_bottom_at": "Γ", "valence_spin_splitting_meV": 0, "valence_spin_splitting_coefficient_α_eV_Å": "under 0.05", "conduction_spin_splitting_meV": 0, "conduction_spin_splitting_coefficient_α_eV_Å": "under 0.05"}, "structure": {"cell": {"a": 5.077, "c": 7.533}, "sites": [["Ga", "2a", 0, 0, 0], ["As", "2c", 0, 0.5, 0.25], ["O", "8g", 0.1508, 0.2669, 0.1278]], "relaxed_in": "r²SCAN", "starting_structure": "a calculated one from the Alexandria database"}, "ground_state": {"method": "r²SCAN", "program": "dft", "energy_above_hull_meV_per_atom": 15, "magnetic_order": "none"}, "notes_on_the_results": {"notes": ["Without the coupling, neither edge is a threefold level that lies clear of the other bands, so no split-off energy is given.", "Spins at the valence edge: the band's two branches lie within 1 meV of each other. Near the zone-boundary point k = (0.5, 0, 0.5) they have no splitting that is linear in k, or one with a coefficient under 0.05 eV Å. The fit gives about 0.010, which is too small to be resolved here.", "Spins at the conduction edge: the band's two branches lie within 1 meV of each other. Near Γ they have no splitting that is linear in k, or one with a coefficient under 0.05 eV Å.", "The remaining notes are on the crystal's structure and ground state.", "The crystal lies 15 meV per atom above another structure of this formula, a measured one (COD 1518033) in space group P3_121."]}, "run_times": {"this_property": ["r²SCAN+SOC single point with band energies (6 atoms, 5×5×5 k-mesh, with a search for the band edges over many further k-points): 9 s on 16 vCPUs (AMD EPYC)."]}}